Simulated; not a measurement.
{"property": "energy of a planar fault in a random alloy", "host": "CdTe", "host_structure": "zinc-blende", "alloy": "Cd(1−x)Hg(x)Te at x = 0.5", "fault": "intrinsic stacking fault on (1 1 1)", "series": ["The intrinsic stacking fault on (1 1 1) in zinc-blende Cd(1−x)Hg(x)Te"], "definition": "The energy is the excess over the same cell before it slips, for each unit of area. It's the mean over six planes, each slipped in turn in its three directions, with no atoms changing places, and so with no segregation. The alloy is taken as random, in the host's structure, and needn't be stable so.", "method": "r²SCAN, with plane waves and PAW, in a leaning periodic cell of 144 atoms with no vacuum, and one fault in its 23 Å. The cell is a special quasirandom one of our own making, with as many guests in each plane, annealed so that their pairs, and the changes in those on slipping, are near a random alloy's. Its volume and atoms were relaxed. After each slip the atoms and the cell's height relaxed again. The plane waves faded out smoothly about a cutoff of 390 eV, with Gaussian smearing of 0.02 eV, and energies are taken to zero width. The k-mesh was 2×2×1, shifted off Γ. The DFT code's search for lower electronic states ran on each final structure, and included magnetic ones. HSE06 and PBEsol repeated every slip as single points on r²SCAN's structures, at 330 and 330 eV. The structures were scaled by 0.990 for PBEsol, which brings the pure host to that functional's own volume. There is no spin–orbit coupling, and no vibration or temperature. r²SCAN took 3 such cells, from different seeds, and the energy is their mean. The other methods took the first alone, and add r²SCAN's change from that to the mean. The details below are the first's.", "known_errors": "The changes from the pure host missed their check against six measured alloys, of Cu, Ag, Ni and Ge. All fell, as measured, but five fell too far, and the median error was 91% (19 mJ/m²). In Cu that can take the energy below zero, where the measured ones stay positive. The one semiconductor was GeSi, whose measured change is within its own error. Real alloys needn't be random. Denser k-meshes moved three metallic alloys' energies by about 2 mJ/m² or less, which is up to a third of a small one. Six pure metals in this short cell were within 3 mJ/m² of their own records, which is 16% for Ag. Dilute cells from different seeds can be alike, and then understate the error.", "fault_energy_mJ_per_m2": {"r2SCAN": 16.0, "HSE06": 15.6, "PBEsol": 19.5}, "agreement": "The methods agree on the sign. They span 3.9, or 23% of their mean size.", "by_cell_r2SCAN_mJ_per_m2": [16.0, 16.0, 16.0], "by_slip_mJ_per_m2": {"r2SCAN": [15.7, 16.3, 16.4, 16.0, 15.9, 16.0, 15.6, 16.1, 16.1, 16.6, 15.9, 16.1, 16.5, 15.8, 15.6, 16.1, 16.0, 16.0], "HSE06": [15.3, 15.8, 15.9, 15.6, 15.4, 15.6, 15.2, 15.6, 15.6, 16.0, 15.5, 15.6, 15.9, 15.3, 15.2, 15.6, 15.5, 15.6], "PBEsol": [19.2, 19.7, 19.9, 19.4, 19.4, 19.4, 19.2, 19.5, 19.5, 20.0, 19.4, 19.6, 19.9, 19.3, 19.1, 19.6, 19.4, 19.5]}, "standard_deviation_of_single_slips_r2SCAN_mJ_per_m2": 0.3, "at_the_fault_r2SCAN": {"on_the_coarser_mesh_mJ_per_m2": 16.0, "expansion_along_the_normal_ang": 0.021, "bonds_across_a_plane": {"Cd–Te": {"count": 18.0, "mean_ang": 2.841}, "Hg–Te": {"count": 18.0, "mean_ang": 2.848}}}, "before_the_slip_r2SCAN": {"a_ang": 6.565, "a_over_the_host's": 1.0012, "bonds_in_the_cell": {"Cd–Te": {"count": 144.0, "mean_ang": 2.839}, "Hg–Te": {"count": 144.0, "mean_ang": 2.846}}, "mean_bader_charges_e": {"Hg": 0.19, "Cd": 0.61, "Te": -0.4}, "cell_ang": [[13.927, -8.041, 0.0], [0.0, 16.081, 0.0], [0.0, 0.0, 22.742]], "atoms_ang": ["Hg 2.326 1.342 0.474", "Cd 4.642 5.358 0.473", "Cd 6.967 1.343 0.476", "Cd 9.283 5.362 0.473", "Hg 11.602 1.343 0.473", "Hg 0.005 13.402 0.474", "Hg 2.318 9.378 0.474", "Hg 4.645 -2.680 0.472", "Cd 6.962 9.385 0.471", "Cd 9.288 -2.681 0.474", "Hg 11.608 -6.702 0.475", "Cd -0.004 5.357 0.477", "Te 2.327 1.339 3.322", "Te 4.635 5.357 3.313", "Te 6.963 1.340 3.317", "Te 9.287 5.353 3.313", "Te 11.605 1.348 3.320", "Te 0.008 13.397 3.321", "Te 2.316 9.376 3.321", "Te 4.644 -2.673 3.319", "Te 6.960 9.380 3.311", "Te 9.280 -2.677 3.313", "Te 11.606 -6.704 3.319", "Te 0.003 5.363 3.314", "Cd 4.646 2.683 4.261", "Hg 6.964 6.700 4.263", "Cd 9.281 2.679 4.266", "Hg 11.609 6.696 4.267", "Cd 0.001 10.720 4.264", "Cd 2.322 -1.340 4.262", "Hg 4.640 10.722 4.265", "Cd 6.964 -1.339 4.264", "Hg 9.283 -5.362 4.262", "Hg 11.605 -1.339 4.263", "Hg -0.002 2.680 4.265", "Cd 2.323 6.699 4.266", "Te 4.640 2.687 7.101", "Te 6.967 6.702 7.106", "Te 9.294 2.676 7.104", "Te 11.604 6.699 7.117", "Te -0.004 10.717 7.105", "Te 2.315 -1.334 7.102", "Te 4.645 10.725 7.109", "Te 6.968 -1.333 7.103", "Te 9.288 -5.364 7.109", "Te 11.606 -1.340 7.114", "Te -0.009 2.676 7.112", "Te 2.317 6.705 7.104", "Cd -0.002 -0.003 8.056", "Hg 2.316 4.023 8.057", "Hg 4.641 0.007 8.049", "Hg 6.966 4.020 8.053", "Cd 9.286 0.001 8.056", "Cd 11.609 4.021 8.054", "Cd 0.002 8.040 8.055", "Hg 2.323 12.064 8.053", "Hg 4.644 8.042 8.053", "Hg 6.966 -4.015 8.056", "Cd 9.283 8.040 8.054", "Cd 11.603 -4.017 8.051", "Te -0.003 0.009 10.896", "Te 2.318 4.017 10.901", "Te 4.640 0.001 10.899", "Te 6.964 4.013 10.897", "Te 9.286 0.002 10.897", "Te 11.611 4.015 10.893", "Te -0.003 8.044 10.894", "Te 2.327 12.063 10.898", "Te 4.646 8.037 10.898", "Te 6.963 -4.013 10.904", "Te 9.287 8.041 10.895", "Te 11.595 -4.025 10.893", "Cd 2.320 1.338 11.842", "Hg 4.642 5.357 11.846", "Cd 6.963 1.336 11.839", "Hg 9.287 5.356 11.845", "Cd 11.607 1.341 11.847", "Hg 0.004 13.403 11.847", "Hg 2.326 9.379 11.843", "Cd 4.642 -2.676 11.844", "Hg 6.963 9.381 11.848", "Cd 9.286 -2.677 11.843", "Cd 11.601 -6.701 11.846", "Hg -0.004 5.361 11.845", "Te 2.311 1.335 14.683", "Te 4.645 5.361 14.692", "Te 6.959 1.333 14.680", "Te 9.281 5.359 14.690", "Te 11.610 1.337 14.684", "Te 0.004 13.403 14.691", "Te 2.330 9.379 14.689", "Te 4.641 -2.682 14.686", "Te 6.962 9.378 14.695", "Te 9.284 -2.668 14.683", "Te 11.608 -6.695 14.683", "Te -0.005 5.359 14.693", "Hg 4.638 2.677 15.635", "Cd 6.966 6.700 15.634", "Hg 9.284 2.675 15.633", "Hg 11.604 6.701 15.634", "Hg 0.006 10.720 15.637", "Cd 2.325 -1.339 15.634", "Cd 4.646 10.723 15.637", "Cd 6.958 -1.342 15.634", "Hg 9.286 -5.353 15.637", "Cd 11.606 -1.337 15.637", "Cd 0.000 2.680 15.635", "Hg 2.321 6.699 15.639", "Te 4.634 2.681 18.480", "Te 6.963 6.698 18.474", "Te 9.282 2.674 18.479", "Te 11.604 6.699 18.479", "Te 0.004 10.719 18.484", "Te 2.321 -1.347 18.473", "Te 4.643 10.726 18.476", "Te 6.970 -1.346 18.472", "Te 9.285 -5.354 18.484", "Te 11.605 -1.340 18.477", "Te -0.001 2.687 18.474", "Te 2.315 6.699 18.488", "Hg -0.002 -0.001 19.425", "Cd 2.317 4.018 19.428", "Hg 4.642 -0.002 19.422", "Hg 6.960 4.017 19.425", "Cd 9.284 -0.004 19.425", "Hg 11.601 4.018 19.426", "Cd -0.006 8.043 19.425", "Cd 2.322 12.059 19.426", "Hg 4.644 8.039 19.428", "Cd 6.960 -4.021 19.425", "Hg 9.284 8.040 19.427", "Cd 11.608 -4.020 19.425", "Te 0.004 0.003 22.269", "Te 2.320 4.029 22.267", "Te 4.650 0.004 22.268", "Te 6.963 4.021 22.276", "Te 9.277 -0.005 22.264", "Te 11.603 4.025 22.273", "Te -0.005 8.034 22.265", "Te 2.325 12.059 22.265", "Te 4.647 8.037 22.274", "Te 6.972 -4.023 22.265", "Te 9.280 8.039 22.274", "Te 11.606 -4.015 22.265"]}, "run_times": ["r²SCAN relaxation of the perfect crystal, in the DFT code (2 atoms): 9 s on 8 vCPUs (AMD EPYC).", "r²SCAN relaxation and single point of the perfect alloy, in the DFT code, 3 runs (144 atoms): 836 to 2,284 s each on 16 vCPUs (AMD EPYC, Intel Xeon).", "r²SCAN relaxation and single point of the alloy, slipped on one plane, in the DFT code, 54 runs (144 atoms): 341 to 2,225 s each on 16 vCPUs (AMD EPYC, AMD EPYC 9755, Intel Xeon).", "HSE06 single points on r²SCAN's structures, in the DFT code (144 atoms): 464 s on one H100.", "PBEsol search for the perfect crystal's volume, in the DFT code (2 atoms): 4 s on 8 vCPUs (AMD EPYC).", "PBEsol single points on r²SCAN's structures, in the DFT code, 19 runs (144 atoms): 216 to 362 s each on 16 vCPUs (AMD EPYC 9755, Intel Xeon, Intel Xeon 6975P-C)."]}